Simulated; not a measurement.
{"formula": "Ba2HfZrS6", "space_group": "Fm-3m", "property": "Seebeck coefficient against doping and temperature", "of": {"carriers": "holes"}, "method": {"name": "Boltzmann equation at a constant relaxation time, on r²SCAN's bands with spin–orbit coupling and without rVV10", "program": "The DFT code and BoltzTraP2 26.3.1", "known_error": "In our tests on 18 doped crystals with gaps under 1 eV in r²SCAN, it missed 76 measured coefficients by 24 μV/K in the median, and nine in ten by under 100."}, "notes": ["BoltzTraP2 interpolated the bands from 91 k-points that symmetry leaves distinct, and misses further points near the edges by about 1 meV.", "Each mass is that of one parabolic band with as many holes and the same conductivity or Seebeck coefficient. Those are of the holes alone, and count the undoped crystal's own among them.", "While one sign of carrier conducts, the coefficient depends on how the relaxation time changes with energy, and not on its length. The second set of values has scattering in proportion to the density of states, which in doped crystals missed measurements by more, nearly always falling short, and sometimes had the wrong sign.", "Doping only moves the Fermi level in the static crystal's bands, which is crude at 10²¹ per cm³. Phonon drag and polarons are left out, and whether the crystal can be so doped or so heated isn't calculated."], "caution": "Some of these results are doubtful; see the notes after them.", "values": {"net_doping_per_cm3": [1e+18, 1e+19, 1e+20, 1e+21], "seebeck_coefficient_microvolt_per_K": {"300 K": [622, 425, 239, 86], "600 K": [710, 521, 325, 140], "900 K": [-55, 512, 368, 176]}, "seebeck_coefficient_with_scattering_by_density_of_states_microvolt_per_K": {"300 K": [528, 333, 163, 71], "600 K": [618, 464, 274, 122], "900 K": [-394, 334, 332, 158]}, "conductivity_over_relaxation_time_1e18_per_ohm_m_s": {"300 K": [0.03, 0.3, 3.0, 29], "600 K": [0.029, 0.29, 2.9, 28], "900 K": [0.12, 0.3, 2.8, 28]}, "undoped_seebeck_coefficient_microvolt_per_K": {"600 K": -383, "900 K": -270}, "undoped_seebeck_coefficient_with_scattering_by_density_of_states_microvolt_per_K": {"600 K": -666, "900 K": -456}, "undoped_conductivity_over_relaxation_time_1e18_per_ohm_m_s": {"600 K": 0.0046, "900 K": 0.13}, "undoped_carriers_of_each_sign_per_cm3": {"600 K": 4e+16, "900 K": 1.2e+18}, "fermi_level_below_the_valence_band_top_eV": {"300 K": [-0.11, -0.05, 0.02, 0.13], "600 K": [-0.29, -0.17, -0.05, 0.12], "900 K": [-0.44, -0.31, -0.13, 0.09]}, "conductivity_mass_in_electron_masses": {"300 K": [0.94, 0.94, 0.95, 0.97], "600 K": [0.97, 0.97, 0.97, 0.99], "900 K": [0.99, 0.99, 0.99, 1.0]}, "seebeck_mass_in_electron_masses": {"300 K": [2.7, 2.7, 2.9, 3.0], "600 K": [2.9, 2.9, 2.9, 2.8], "900 K": [2.7, 2.7, 2.7, 2.6]}, "highest_power_factor_over_relaxation_time_1e10_W_per_m_K2_s": {"300 K": 24, "600 K": 56, "900 K": 86}, "doping_at_that_power_factor_per_cm3": {"300 K": 5e+20, "600 K": 8e+20, "900 K": 1e+21}, "seebeck_coefficient_at_that_power_factor_microvolt_per_K": {"300 K": 126, "600 K": 154, "900 K": 176}, "gap_of_these_bands_eV": 0.82}, "structure": {"cell": {"a": 9.99}, "sites": [["Ba", "8c", 0.25, 0.25, 0.25], ["Hf", "4a", 0, 0, 0], ["Zr", "4b", 0.5, 0.5, 0.5], ["S", "24e", 0.249, 0, 0]], "relaxed_in": "r²SCAN+rVV10", "starting_structure": "a calculated one from the Alexandria database"}, "ground_state": {"method": "r²SCAN+rVV10", "program": "dft", "energy_above_hull_meV_per_atom": 32, "magnetic_order": "none"}, "notes_on_the_results": {"notes": ["The undoped crystal's own electrons and holes change the coefficient by 10 μV/K or more up to 10¹⁹ per cm³ at 900 K, and the second set's often at heavier doping and lower temperature too. Those values, of which some even have their sign reversed, hang on the gap, and on giving electrons and holes the same relaxation time. r²SCAN usually makes a gap too narrow. HSE06 gives these bands a gap of 1.25 eV.", "The bands have a gap of 0.82 eV, against a gap of 0.88 eV without spin–orbit coupling.", "Within 0.3 eV of their top, the valence bands have maxima at Γ (one valley, shared by 2 bands) and at Γ (one valley, 0.05 eV lower).", "The undoped values hang on the gap, and the coefficient above all on the assumption that electrons and holes have the same relaxation time. At 600 K they hold only for a perfect crystal, since a real one's defects can outnumber so few carriers. At 300 K the gap is too wide for the sums to give them.", "The highest power factor is sought among the dopings of 10¹⁷ to 10²¹ per cm³ that give the coefficient the carriers' own sign, and leave the Fermi level within 0.5 eV of the gap. At 900 K it is still rising at one of those limits.", "The remaining notes are on the crystal's structure and ground state.", "At its size, the gap in r²SCAN+rVV10 is typically 20 to 40% too narrow, by our tests, and can be under half the real one."]}, "run_times": {"this_property": ["r²SCAN single point, 2 runs (10 atoms): 8 s (4×4×4 k-mesh) and 8 s (6×6×6 k-mesh) on 4 vCPUs (AMD EPYC).", "r²SCAN single point with band energies, 2 runs (10 atoms, 5×5×5 k-mesh): 10 s (bands at 2 k-points) and 12 s (bands at 29 k-points) on 4 vCPUs (AMD EPYC).", "r²SCAN+SOC single point with band energies, 3 runs (10 atoms, 4×4×4 k-mesh): from 5 s (bands at 16 k-points) to 13 s (bands at 50 k-points) on 16 vCPUs, summing to 27 s.", "BoltzTraP2, band interpolation and Boltzmann transport (10 atoms, 9 bands, 91 irreducible k-points): 5 s on 4 vCPUs (AMD EPYC).", "BoltzTraP2, band interpolation and search for valleys (10 atoms, 9 bands, 91 irreducible k-points): 3 s on 4 vCPUs (AMD EPYC).", "Together these used 10 vCPU-minutes."]}}